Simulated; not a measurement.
{"formula": "Ba4MnSb3O12", "space_group": "Im-3m", "property": "Mössbauer parameters", "of": {"nucleus": "121Sb"}, "method": {"name": "r²SCAN", "program": "dft", "known_error": "In our tests its isomer shifts missed 16 measured ones by 0.5 mm/s on average, and its quadrupole couplings missed 83 measured ones of various elements, three of them Sb's, by 10% in the median."}, "notes": ["The parameters are for atoms at rest. Velocities are for the γ ray of 37.13 keV. They are calculated without the U, on the structure and in the magnetic order that r²SCAN+U gave. The coupling is eQVzz, for the ground level's tabulated quadrupole moment Q of −543 mb (Stone, IAEA, INDC(NDS)-0833, 2021).", "The hyperfine field rests on the calculated magnetic order, leaves out its orbital and dipolar parts, and isn't given as a value. At Sb in Pd₂MnSb it was 15% too large (Phys. Rev. C 13, OSTI 7362589).", "The isomer shift is against InSb, from the density at the nucleus by a straight line that is fitted to the measured shifts of 16 sites. In our tests that line put InSb itself at +0.47 mm/s, and not at zero. How well it ranks similar crystals hasn't been tested.", "Spin–orbit coupling is left out, which can move the gradients at and beside Sb. In our tests it moved some heavy elements' by next to nothing, and Bi's in Bi₂Se₃ by over half.", "The gradients are those of the magnetic state, whose order, uneven filling of the orbitals or slight distortion can give a site a gradient or an asymmetry that the structure's symmetry forbids.", "A range runs over a site's atoms, which the magnetic state makes differ.", "The remaining notes are on the crystal's structure and ground state.", "A non-collinear magnetic order, of which none was calculated, may be lower.", "r²SCAN+U can choose the wrong magnetic order, or give one to a crystal that really has none."], "caution": "The crystal's structure or ground state is in some doubt; see the notes after the results.", "values": {"sites": {"Sb": {"isomer_shift_mm_per_s": {"from": 3.13, "to": 3.26}, "quadrupole_coupling_mm_per_s": 8.06, "Vzz_1e21_V_per_m2": -18.4, "asymmetry": 0.0, "Vzz_axis": "along ⟨100⟩ (towards a neighbouring O)", "contact_hyperfine_field_T": null}}}, "structure": {"cell": {"a": 8.305}, "sites": [["Ba", "8c", 0.25, 0.25, 0.25], ["Mn", "2a", 0, 0, 0], ["Sb", "6b", 0, 0.5, 0.5], ["O", "12d", 0.25, 0, 0.5], ["O", "12e", 0.2617, 0, 0]], "relaxed_in": "r²SCAN+U (U = 1.7 eV on Mn)", "starting_structure": "a calculated one from the Alexandria database"}, "ground_state": {"method": "r²SCAN+U", "program": "dft", "energy_above_hull_meV_per_atom": 25, "magnetic_order": "antiferromagnetic"}, "notes_on_the_results": {"notes": ["At Sb the calculation gives a contact hyperfine field of size 0.0 to 87.6 T.", "By Löwdin's projections, Sb's valence shell holds 1.13 s and 1.76 p electrons, of which the p orbital along the axis of Vzz holds 0.60 electrons, and the two across it 0.58 each on average. These counts move charge from anions to cations, so they compare only between sites with like neighbours, and to about 0.03 electron. In our tests an imbalance of under 0.2 electron followed the gradient poorly. In a few test crystals an s electron was worth about −19 mm/s of shift, and a p electron +1.", "The remaining notes are on the crystal's structure and ground state.", "The electrons with a U may settle in several states, and this is the lowest that a search found in this cell.", "The crystal comes out as a metal with its U, which suits insulators: a U favours moments, and an order of charges or orbitals that would open a gap can be missed."]}, "run_times": {"this_property": ["r²SCAN single point, 3 runs (40 atoms, spin-polarised): from 26 s (18 k-points) to 1.9 min (144 k-points) on 16 vCPUs (AMD EPYC), summing to 3.8 min.", "r²SCAN single point with electric field gradients, 2 runs (40 atoms, spin-polarised): 67 s (96 k-points) and 1.7 min (245 k-points) on 16 vCPUs (AMD EPYC).", "Together these used 1.8 vCPU-hours."]}}